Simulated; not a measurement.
{"property": "capture of carriers at a defect's level", "host": "α-Al₂O₃", "formula": "Al2O3", "space_group": "R-3c", "defect": "Ru on a site of Al", "symbol": "Ru_Al", "level": "(-1/-2)", "series": ["Capture at the levels of Ru_Al in α-Al₂O₃", "Capture at the (-1/-2) level of Ru_Al in α-Al₂O₃, alone and with a neighbouring defect", "Capture at the (-1/-2) level of defects on a site of Al in α-Al₂O₃", "Capture at the (-1/-2) level of Ru on a cation's site, in several hosts"], "method": "Every value is calculated by DFT, and not measured, in our plane-wave PAW DFT code. Each is under its method's name: the screened hybrid HSE06; DD-r²SCAN, which is r²SCAN with a share of 1/ε∞ = 0.322 of unscreened exact exchange; the middle-range hybrid HISS; or plain r²SCAN, whose gap is too narrow. The cell has 190 sites, on r²SCAN's lattice, with one mean-value k-point and smooth cutoffs centred on 510 eV (HSE06 and HISS) and 540 eV (DD-r²SCAN and r²SCAN). Each charge's start came from a search of many sites, shapes and spins in r²SCAN and HSE06. HSE06 relaxed those starts. To find two states that a downhill path joins, one charge's structure is then given the other charge and relaxed. Each method relaxed both states at those spins, and followed each along the line through the minima, with closed shells kept unpolarised. Lower electronic states were searched for at both minima's structures, and not at the other points. The points take a looser SCF tolerance than the default, which moved a test's energy by under 0.2 meV. Where the carrier leaves its orbital on the defect, the difference of the two curves is extended as a straight line. Levels have Kumagai and Oba's correction (Phys. Rev. B 89, 195205), and count from that method's own band edges. The ions beyond the cell are added, as a second vibration that a point charge displaces, to the relaxation energies, Huang–Rhys factors, light, barriers and cross-sections. Cross-sections follow Alkauskas, Yan and Van de Walle (Phys. Rev. B 90, 075202), on each method's anharmonic curves. All take HSE06's electron–phonon coupling with the bands within 26 meV of the edge, uncorrected for the cell's charge, and a point charge's Sommerfeld factor at HSE06's harmonic mean mass. That analysis is by our own code. There is no spin–orbit coupling, dispersion term, vibrational entropy or narrowing of the gap by vibrations.", "lab_check": {"result": "This kind missed most of the marks that were set before it was compared with measurements. Only its levels passed. The figures are HSE06's, mostly for Si, Ge and GaN, and no gate oxide or silicon nitride was checked.", "levels": "Passed in HSE06 and DD-r²SCAN, and missed in the other two. 55 of 57 were found, and missed by 0.13 eV on average (10% of the gap), and by up to 0.67. DD-r²SCAN's missed by 0.13, HISS's by 0.18 and r²SCAN's by 0.28. Differences within a host missed by 0.14 eV, which is 90% of their mean size, though those over 0.2 eV had the right sign in 93% of pairs. The only three in oxides (Ga₂O₃ and ZnO) were all about 0.4 eV too shallow (34 to 71% of their depth). HSE06's gaps of GaN and AlN are 8% too narrow, and the other hybrids' 5 to 16% too wide. Oxides' gaps may be further off.", "relaxation_energies": "Missed. 20 were too large by 0.17 eV on average (53% of the measured mean), as an offset and not a factor, and the other hybrids' were larger still. In GaN about 0.07 eV of that comes from how the measured ones are defined. Changes within a host were good to 28%, and those over 0.1 eV had the right sign in 96% of pairs. Ten phonon energies were 37% too low, largely as they leave out the ions beyond the cell.", "light": "Missed. All 16 energies were too low, by 0.45 eV on average (17%; DD-r²SCAN's missed by 12% and HISS's by 11%) and by up to 1.3 in ZnO, though changes over 0.2 eV within a host all had the right sign. Ten widths in GaN were within 11% on average, but their order was unreliable.", "cross_sections": "Missed badly. 30 of 44 got a value. The 16 that release under three times their relaxation energy were off by a median factor of 10, and by up to 10⁵. The other 14 were off by a median factor of about 6,000, and by up to 10¹⁰ or more, nearly all too low, as were all 7 at attractive centres.", "barriers": "Missed. The cross-sections' own had a value for only 11, which missed by 0.02 eV on average, or as much as their size. Of the 16 classical barriers on the curves, 8 were under 0.1 eV, and the rest were 0.12 to 2.3 eV. So a high barrier or a small cross-section here doesn't show that the real capture is slow."}, "known_error": "A random sample, of 69 levels of 25 defects, was repeated in HSE06 in a cell about twice as large, at one k-point. In gaps over 2 eV the levels moved by 0.3% of the gap on average, the relaxation energies by 1.5% of their mean and the barriers by 5% of theirs. In narrower gaps those were 1.3%, 7% and 27%, the last mostly in a few cases. Cross-sections typically moved under twofold, but at worst by over 10⁵ (in Ge). By the later, fuller set of those repeats, about one in nine distances between the minima, and one in seven Huang–Rhys factors, moved by 10% or more. Searching 26 crossings in all coordinates changed their barriers by about 20% of their mean, and lowered 5 by over 0.1 eV. In a small cell, VASP's HSE06 repeated 172 sums of the two relaxation energies to 0.3% of their mean in the wider gaps, and to 0.5% in the narrower. In one more it ended in another electronic state, and was 55% higher. A barrier that rests on an extended curve is rough. Searching 47 defects again, with three times the random moves, found a state that was over 0.1 eV lower at 5 of their 154 stable charges (3%), all in oxides.", "definitions": "Q is the mass-weighted distance along the straight line from the higher charge's minimum (x = 0) to the lower's (x = 1). A charge's relaxation energy is its energy at the other's structure above its own minimum. Its phonon energy is from the cell's curvature along Q about that minimum, and its Huang–Rhys factor counts the phonons in its relaxation. A barrier on the curves is the least classical energy at which the two states meet, with the carrier at its band's edge. Tunnelling or a crossing off the line can make a real activation energy far lower, and a repulsive centre's field adds to it. Marcus's is (released − λ)²/4λ, for the mean relaxation energy λ, where the two are within twofold. A capture is inverted if it releases more than the final charge's relaxation energy. Light's energies are vertical ones, between the level and that band's edge. They're given where they lie in the gap and both charges keep the carrier on the defect, and don't show that it glows. A width is at half height, for a Gaussian. It takes one vibration along the line for all those in the cell, and so is narrower than they would give wherever soft and stiff ones both take part. A cross-section is for direct capture by many phonons alone, into one final structure, and is the coefficient over √(3kT/m), with the density-of-states mass. It leaves out capture through excited or hydrogen-like states, other vibrations, Auger capture and light, so a real one can be far larger. The carrier is taken to be in its band, though many oxides trap holes by themselves. A host's atom between the sites, with an empty site beside it, has sometimes just swung aside by about 1 Å, with its bonds whole. A small v is a vacancy.", "notes_with_values_in_HSE06_unless_they_name_another_method": ["Some of these results are doubtful; see the notes after them."], "band_gap_eV": {"HSE06": 8.11, "DD-r²SCAN": 10.15, "HISS": 9.45, "r²SCAN": 7.15}, "level_above_valence_band_eV": {"HSE06": 7.83, "DD-r²SCAN": 8.83, "HISS": 8.52, "r²SCAN": 7.03}, "distance_between_the_minima_u½Å": {"HSE06": 1.71, "DD-r²SCAN": 1.71, "HISS": 1.7, "r²SCAN": 1.73}, "longest_move_of_an_atom_Å": {"HSE06": 0.24, "DD-r²SCAN": 0.23, "HISS": 0.22, "r²SCAN": 0.24}, "part_of_each_relaxation_energy_from_ions_beyond_the_cell_eV": 0.39, "states": [{"charge": -1, "net_spin_μB": 0, "structure_in_HSE06": "One Ru lies on a 6-fold site of Al, with 6 O at 2.07 Å and 1 Al at 2.56 Å.", "relaxation_energy_eV": {"HSE06": 1.71, "DD-r²SCAN": 1.77, "HISS": 1.76, "r²SCAN": 1.68}, "phonon_energy_meV": {"HSE06": 65, "DD-r²SCAN": 66, "HISS": 67, "r²SCAN": 64}, "Huang_Rhys_factor": {"HSE06": 24.0, "DD-r²SCAN": 24.0, "HISS": 24.0, "r²SCAN": 24.0}}, {"charge": -2, "net_spin_μB": 1, "structure_in_HSE06": "One Ru lies on a 6-fold site of Al, with 6 O at 2.10 to 2.30 Å and 3 Al at 2.55 to 2.72 Å.", "relaxation_is_a_rough_one_from_an_extended_curve_in": "HSE06 and r²SCAN", "relaxation_energy_eV": {"HSE06": 1.68, "DD-r²SCAN": 1.75, "HISS": 1.75, "r²SCAN": 1.59}, "phonon_energy_meV": {"HSE06": 58, "DD-r²SCAN": 60, "HISS": 61, "r²SCAN": 57}, "Huang_Rhys_factor": {"HSE06": 26.0, "DD-r²SCAN": 26.0, "HISS": 26.0, "r²SCAN": 25.0}}], "electron_capture": {"reaction": "Ru_Al(-1) + e⁻ → Ru_Al(-2)", "centre": "repulsive", "energy_released_eV": {"HSE06": 0.29, "DD-r²SCAN": 1.32, "HISS": 0.93, "r²SCAN": 0.12}, "barrier_rests_on_an_extended_curve_in": "DD-r²SCAN, HISS and r²SCAN", "barrier_on_the_curves_eV": {"DD-r²SCAN": 0.03}, "Marcus's_barrier_eV": {"HSE06": 0.29, "DD-r²SCAN": 0.03, "HISS": 0.1, "r²SCAN": 0.35}, "absorbed_light_that_frees_the_carrier_eV": {"HSE06": 2.0, "DD-r²SCAN": 3.09, "HISS": 2.69, "r²SCAN": 1.8}, "direct_multiphonon_cross_section_at_300_K_cm²": {"HSE06": 5.2e-23, "DD-r²SCAN": 4.1e-19, "HISS": 4.6e-20, "r²SCAN": 4.6e-24}, "its_range_among_the_hybrids_in_decades": 3.9, "in_HSE06": {"coupling_eV_per_u½Å": 0.0058, "coupling_taken_at": "Ru_Al(-2)", "Sommerfeld_factor_at_300_K": 0.011, "coefficient_at_300_K_cm³_per_s": 9.8e-16, "cross_section_cm²": {"150 K": 1.2e-24, "450 K": 7.3e-22}, "its_activation_energy_near_300_K_eV": 0.17}}, "hole_capture": {"reaction": "Ru_Al(-2) + h⁺ → Ru_Al(-1)", "centre": "attractive", "energy_released_eV": {"HSE06": 7.83, "DD-r²SCAN": 8.83, "HISS": 8.52, "r²SCAN": 7.03}, "barrier_on_the_curves_eV": {"HSE06": "over 2.5", "DD-r²SCAN": "over 2.5", "HISS": "over 2.5", "r²SCAN": "over 2.5"}, "Marcus's_barrier_eV": {"HSE06": "over 2.5", "DD-r²SCAN": "over 2.5", "HISS": "over 2.5", "r²SCAN": "over 2.5"}, "emitted_light_eV": {"HSE06": 6.11, "DD-r²SCAN": 7.06, "HISS": 6.75, "r²SCAN": 5.35}, "its_width_at_0_K_eV": {"HSE06": 0.81, "DD-r²SCAN": 0.82, "HISS": 0.83, "r²SCAN": 0.8}, "doubts_on_the_cross_section": "In HSE06 the capture releases over three times its relaxation energy, where one vibration gives far too little, and other routes usually take over. An attractive centre often captures much faster through its hydrogen-like states.", "direct_multiphonon_cross_section_at_300_K_cm²": {"HSE06": "under 1e-24", "DD-r²SCAN": "under 1e-24", "HISS": "under 1e-24", "r²SCAN": "under 1e-24"}, "in_HSE06": {"coupling_eV_per_u½Å": 0.035, "coupling_taken_at": "Ru_Al(-2)", "Sommerfeld_factor_at_300_K": 31.0}}, "agreement_between_methods": {"the_level_lies": {"in the gap's upper half": "HSE06, DD-r²SCAN, HISS and r²SCAN"}, "the_lower_barrier_on_the_curves_is": {"the electron's": "HSE06, DD-r²SCAN, HISS and r²SCAN"}, "the_electron's_capture_is": {"not inverted": "HSE06, DD-r²SCAN, HISS and r²SCAN"}, "the_hole's_capture_is": {"inverted": "HSE06, DD-r²SCAN, HISS and r²SCAN"}, "range_of_λ_among_the_hybrids_as_percent_of_its_mean": 4}, "atoms_in_HSE06": {"orbital_that_takes_the_carrier": "By Löwdin's projections at x = 0.5 and one k-point, which can make like atoms differ, it has 73% on Ru1 (mostly d), 9% on O3 (mostly p) and 8% on O6 (mostly p), and 0% on the half of the atoms that is furthest from the defect.", "bonds_and_near_distances_that_change_most_Å_from_-1_to_-2": ["O3–Ru1 2.065 → 2.300", "O6–Ru1 2.068 → 2.231", "Al2–O7 2.007 → 2.107", "O8–Al3 2.007 → 2.086", "Al1–O3 1.974 → 1.900", "O2–Ru1 2.065 → 2.133"], "columns": "atom | place at x = 0, in Å from the defect's middle | move to x = 1, in Å | moments at x = 0 and 1, in μB | Bader charges likewise", "nearest_atoms": ["Ru1 | 0.00 0.00 0.00 | 0.01 0.02 0.04 | 0.00 0.79 | 1.06 0.57", "O1 | 0.80 -1.34 -1.35 | 0.02 -0.01 -0.03 | 0.00 0.01 | -1.61 -1.65", "O2 | -1.56 -0.02 -1.35 | -0.02 0.01 -0.03 | 0.00 0.01 | -1.61 -1.65", "O3 | 0.76 1.36 -1.35 | 0.02 0.12 -0.20 | 0.00 0.08 | -1.61 -1.69", "O4 | 1.81 -0.13 0.99 | 0.05 0.00 0.03 | 0.00 0.01 | -1.62 -1.65", "O5 | -0.79 1.63 0.99 | -0.02 0.05 0.03 | 0.00 0.00 | -1.61 -1.65", "O6 | -1.02 -1.50 0.99 | -0.10 -0.13 0.03 | 0.00 0.06 | -1.61 -1.69", "Al1 | 0.00 0.00 -2.56 | 0.02 0.03 0.05 | 0.00 0.00 | 2.59 2.59", "Al2 | 0.00 2.73 -0.38 | 0.02 -0.08 -0.03 | 0.00 0.01 | 2.59 2.59", "Al3 | -2.36 -1.37 -0.38 | 0.04 0.03 0.01 | 0.00 0.00 | 2.59 2.59", "O7 | -0.73 4.06 0.93 | 0.00 0.02 0.01 | 0.00 0.00 | -1.72 -1.72", "O8 | -3.15 -2.66 0.93 | -0.07 -0.03 0.00 | 0.00 0.00 | -1.72 -1.72", "O9 | 1.67 2.65 -3.44 | 0.04 0.04 -0.08 | 0.00 0.00 | -1.72 -1.73"]}, "curves_in_HSE06": {"columns": "x | Q in u½Å | the cell's energy in eV above its own minimum, of Ru_Al(-1) | of Ru_Al(-2). Brackets mark a point that the curve leaves out, as one charge's electrons are changing their state there or before it, and a dash one that wasn't obtained.", "points": ["-1.21 | -2.08 | 2.622 | (3.683)", "-0.91 | -1.56 | 1.418 | (2.496)", "-0.62 | -1.06 | 0.618 | (1.711)", "-0.31 | -0.54 | 0.154 | (1.259)", "0.00 | 0.00 | 0.000 | (1.110)", "0.25 | 0.43 | 0.090 | 0.710", "0.50 | 0.86 | 0.350 | 0.311", "0.75 | 1.29 | 0.763 | 0.076", "1.00 | 1.71 | 1.317 | 0.000", "1.34 | 2.29 | 2.267 | 0.133", "1.72 | 2.95 | 3.594 | 0.589", "2.12 | 3.63 | 5.237 | 1.388", "2.55 | 4.37 | 7.257 | 2.588"]}, "repeats": {"HSE06_in_80_sites_at_one_k_point": {"level_above_valence_band_eV": 7.96, "distance_u½Å": 1.56, "relaxation_energies_eV": [1.69, 1.66], "barriers_eV": {"electron": 0.35, "hole": "over 2.5"}, "sum_of_that_cell's_own_two_relaxation_energies_at_those_structures_eV": {"HSE06 in our DFT code": 2.303, "HSE06 in VASP 6.6.1, at 600 eV": 2.309}}}, "host_crystal": {"primitive_cell_Å": ["-4.7596 0.0000 0.0000", "2.3798 -4.1219 0.0000", "-2.3798 1.3740 4.3321"], "supercell_matrix": [[-2, -3, -1], [0, 2, -1], [3, 0, -1]], "nearest_image_Å": 12.7, "means_over_directions_in_r²SCAN": {"optical_permittivity": 3.1, "static_permittivity": 10.1, "mean_longitudinal_optical_phonon_meV": 108}, "masses_of_one_band_and_valley_in_HSE06": {"electron": {"density_of_states": 0.38, "harmonic_mean": 0.38}, "hole": {"density_of_states": 2.1, "harmonic_mean": 0.9}}}, "notes_on_the_results": {"notes_with_values_in_HSE06_unless_they_name_another_method": ["Ru_Al(-2) is never the lowest charge (a negative U), by at least 0.05 eV: -1 and -5 are equal at 7.77 eV from the valence band's edge.", "In DD-r²SCAN and HISS the carrier changes its orbital on the defect between the minima. The curves keep to one orbital, so barriers beyond that change are less sure."]}, "run_times": ["HSE06 relaxation and search for lower electronic states in our DFT code, 3 runs (190 atoms): 33 to 36 s each on one H200.", "HSE06 in our DFT code: both charges' relaxations, the points of both curves, and the searches for lower electronic states, 2 runs (80 to 190 atoms): 119 to 176 s each on one H200.", "HSE06 relaxation of the perfect supercell, and band edges in the primitive cell, in our DFT code, 2 runs (80 to 190 atoms): 9 to 22 s each on one H200.", "HSE06 electron–phonon couplings with the band edges in our DFT code (190 atoms): 78 s on one H200.", "DD-r²SCAN in our DFT code: both charges' relaxations, the points of both curves, and the searches for lower electronic states (190 atoms): 260 s on one H200.", "DD-r²SCAN relaxation of the perfect supercell, and band edges in the primitive cell, in our DFT code (190 atoms): 14 s on one H200.", "HISS in our DFT code: both charges' relaxations, the points of both curves, and the searches for lower electronic states (190 atoms): 280 s on one H200.", "HISS relaxation of the perfect supercell, and band edges in the primitive cell, in our DFT code (190 atoms): 28 s on one H200.", "r²SCAN in our DFT code: both charges' relaxations, the points of both curves, and the searches for lower electronic states (190 atoms): 672 s on 32 vCPUs (Intel Xeon).", "r²SCAN relaxation of the perfect supercell, and band edges in the primitive cell, in our DFT code (190 atoms): 12 s on 32 vCPUs (AMD EPYC)."]}